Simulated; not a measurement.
{"formula": "BiSn4Se7", "space_group": "Cm", "property": "relaxed structure and formation energy", "method": {"name": "r²SCAN+rVV10", "program": "dft"}, "notes": ["The values with spin–orbit coupling rest on a further run, with no atom moved. All the others leave it out. In our tests on four compounds of Pb, formation energies lay 0.12 eV per atom below measured enthalpies on average without the coupling, and 0.03 below with it.", "The hull is built from a list of measured and predicted phases of these elements, in the same method. Most of those were relaxed by a learned potential and then loosely by DFT, which in a few left the potential's cell as it was.", "Without spin–orbit coupling, which lowers free atoms of Tl, Pb, Bi and Po, the cohesive energy is too high.", "The states at the Fermi level are averaged over about 0.1 eV.", "A label such as Sn1 counts that element's sites, in the structure's order.", "The formation energy is relative to rhombohedral Bi, grey Sn and trigonal Se.", "Our list of phases has no other structure of this formula, so none was compared."], "structure": {"cell": {"a": 13.202, "b": 4.03, "c": 12.787, "beta": 104.25}, "sites": [["Bi", "2a", 0, 0, 0], ["Sn", "2a", 0.1423, 0, 0.4299], ["Sn", "2a", 0.2505, 0, 0.8606], ["Sn", "2a", 0.4876, 0, 0.6267], ["Sn", "2a", 0.8162, 0, 0.2676], ["Se", "2a", 0.1368, 0, 0.6418], ["Se", "2a", 0.1619, 0, 0.2269], ["Se", "2a", 0.3752, 0, 0.067], ["Se", "2a", 0.4942, 0, 0.4009], ["Se", "2a", 0.6131, 0, 0.8935], ["Se", "2a", 0.7896, 0, 0.4763], ["Se", "2a", 0.8663, 0, 0.7961]], "relaxed_in": "r²SCAN+rVV10", "before_relaxation": {"source": "a calculated one from the Alexandria database", "space_group": "Cm", "cell": {"a": 13.529, "b": 4.062, "c": 12.919, "beta": 104.11}, "sites": [["Bi", "2a", 0, 0, 0], ["Sn", "2a", 0.1436, 0, 0.4302], ["Sn", "2a", 0.2505, 0, 0.8633], ["Sn", "2a", 0.4886, 0, 0.6276], ["Sn", "2a", 0.8188, 0, 0.27], ["Se", "2a", 0.1357, 0, 0.642], ["Se", "2a", 0.1665, 0, 0.2274], ["Se", "2a", 0.3764, 0, 0.0689], ["Se", "2a", 0.4969, 0, 0.4002], ["Se", "2a", 0.6072, 0, 0.8894], ["Se", "2a", 0.7894, 0, 0.478], ["Se", "2a", 0.8658, 0, 0.7982]]}}, "values": {"formation_energy_eV_per_atom": -0.413, "energy_above_hull_meV_per_atom": 44, "cohesive_energy_eV_per_atom": 3.36, "band_gap_eV": 0.0, "states_at_fermi_level_per_eV_per_atom": 0.38, "unenhanced_sommerfeld_coefficient_mJ_per_K2_per_mol_of_atoms": 0.89, "density_g_per_cm3": 6.23, "volume_Å3_per_atom": 27.47, "magnetic_order": "none", "formation_energy_with_spin_orbit_eV_per_atom": -0.388, "band_gap_with_spin_orbit_eV": 0.0, "states_at_fermi_level_with_spin_orbit_per_eV_per_atom": 0.38, "dimensions_of_bonding": 3, "is_polar": true, "nearest_neighbours_Å": {"Sn–Se": 2.67, "Bi–Se": 2.77}, "neighbours": {"Bi": "6 Se at 2.77 to 3.15 Å [BiSe₆ octahedron, uneven bonds, angles 81 to 97°]", "Sn1": "6 Se at 2.67 to 2.77 Å [SnSe₆ octahedron, angles 86 to 96°]", "Sn2": "6 Se at 2.75 to 2.83 Å [SnSe₆ octahedron, angles 84 to 96°]", "Sn3": "6 Se (3 at 2.79 to 2.91 and 3 at 3.41 to 3.48 Å) [2 more Se at 3.61 Å]", "Sn4": "5 Se (1 at 2.78, 2 at 2.82 and 2 at 3.24 Å) [2 more Se at 3.50 Å]", "Se1": "4 Sn (1 at 2.73, 2 at 2.79 and 1 at 2.83 Å)", "Se2": "3 Sn (1 at 2.67 and 2 at 2.82 Å) and 1 Bi at 3.15 Å", "Se3": "1 Sn at 2.75 Å and 2 Bi at 2.86 Å", "Se4": "5 Sn (2 at 2.77, 1 at 2.91 and 2 at 3.24 Å)", "Se5": "3 Sn (2 at 2.81 and 1 at 3.41 Å) and 2 Bi at 3.02 Å", "Se6": "5 Sn (2 at 2.76, 1 at 2.78 and 2 at 3.48 Å)", "Se7": "1 Bi at 2.77 Å and 2 Sn at 2.77 Å"}, "shortest_distances_of_other_pairs_Å": {"Bi–Sn": 3.9, "Sn–Sn": 4.0}, "lowest_mixture_of_other_formulas": [{"formula": "SnSe", "space_group": "Pnma", "share_of_atoms": 0.417, "formation_energy_eV_per_atom": -0.478, "structure_is_from": "the Materials Project"}, {"formula": "SnSe2", "space_group": "P-3m1", "share_of_atoms": 0.375, "formation_energy_eV_per_atom": -0.443, "structure_is_from": "the Materials Project"}, {"formula": "Bi2Se3", "space_group": "R-3m", "share_of_atoms": 0.208, "formation_energy_eV_per_atom": -0.439, "structure_is_from": "the Materials Project"}], "energy_above_that_mixture_meV_per_atom": 44}, "notes_on_the_results": {"notes": ["DFT reaches this structure both by itself and after a learned potential has taken the relaxation's first steps. No distortion of lower symmetry was looked for, except any that an order of spins or orbitals brings, so the crystal may be unstable against one.", "Through its 6 Se, Bi shares edges with 2 Bi and 3 Sn, and corners with 7 Sn. Through its 5 to 6 Se, each Sn shares edges with 0 to 3 Bi and 4 to 9 Sn, and corners with 1 to 2 Bi and 1 to 5 Sn (Sn–Se–Sn 148 to 159°).", "No moments survive from a start with parallel spins."], "on_the_method": {"known_error": "On compounds with a large volume per atom in our tests, it missed measured formation enthalpies by 0.06 eV per atom and volumes by 1.7% on average. Its competing phases and elements may have used any of our builds. Put on one zero, their energies agreed within 0.13 meV per atom in nine of ten, but about one magnetic run in fifty ended in another state."}}, "run_times": {"relaxation_and_ground_state": ["The learned potential PET-MAD, first guess at the structure, which DFT may not use (12 atoms): 11 s on 4 vCPUs (AMD EPYC).", "r²SCAN+rVV10 single point, 2 runs (12 atoms, 36 k-points, spin-polarised): 30 to 32 s each on 4 vCPUs (AMD EPYC).", "r²SCAN+rVV10 single point, 2 runs (12 atoms, 120 k-points, light settings): 9 s and 14 s (spin-polarised) on 16 vCPUs (AMD EPYC).", "r²SCAN+rVV10 relaxation, 4 runs (12 atoms): from 15 s (60 k-points, 6 steps) to 57 s (288 k-points, 7 steps) on 16 vCPUs (AMD EPYC), summing to 2.4 min.", "r²SCAN+rVV10 single point with band energies (12 atoms, 144 k-points, bands at 236 k-points): 38 s on 16 vCPUs (AMD EPYC).", "r²SCAN+rVV10 single point with density of states (12 atoms, 80 k-points, 640-point k-mesh for the density of states): 24 s on 16 vCPUs (AMD EPYC).", "r²SCAN+rVV10+SOC single point with density of states (12 atoms, 80 k-points, 640-point k-mesh for the density of states): 1.7 min on 16 vCPUs (AMD EPYC).", "Together these used 94 vCPU-minutes."]}}